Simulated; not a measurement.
{"formula": "C10H26Cl2N6NiO8", "space_group": "P-1", "property": "Bader charges", "method": {"name": "r²SCAN+rVV10, with Bader's analysis of the density", "program": "our DFT code", "known_error": "In our tests on over 100 crystals, our DFT code's and VASP's mean charges of an element differed by 0.01 e in the median, and by about 0.3 e at most, in perchlorates, where our DFT code's match a calculation with all the electrons."}, "notes": ["Sites are numbered by element in the order of the structure's list, and are given only where an element's atoms differ by 0.05 e or more.", "A Bader charge is not an oxidation state: in a salt it's usually smaller, and in an alloy it also counts how the atoms share the space.", "Our own script averages the atoms' charges, and gives any maximum of the density on a bond between two like atoms of a non-metal or metalloid to those atoms.", "The remaining notes are on the crystal's structure and ground state.", "Without a U, the gap in r²SCAN+rVV10 of a compound with moments on an open d shell can be several times too narrow.", "r²SCAN+rVV10 can choose the wrong magnetic order, or give one to a crystal that really has none."], "caution": "The crystal's structure or ground state is in some doubt; see the notes after the results.", "values": {"mean_charges_e": {"N": -1.32, "H": 0.39, "Ni": 1.38, "C": 0.77, "O": -1.24, "Cl": -0.76}, "charges_of_unlike_sites_e": {"H1": 0.14, "H2": 0.64, "H3": 0.63, "H4": 0.6, "H5": 0.61, "H6": 0.61, "H7": 0.09, "H8": 0.08, "H9": 0.07, "H10": 0.61, "H11": 0.06, "H12": 0.47, "H13": 0.5, "C1": 0.45, "C2": 1.91, "C3": 0.04, "C4": 1.15, "C5": 0.32, "O1": -1.23, "O2": -1.24, "O3": -1.27, "O4": -1.21}, "mean_basin_volumes_Å3": {"N": 13.6, "H": 3.8, "Ni": 8.8, "C": 7.8, "O": 17.0, "Cl": 34.5}}, "structure": {"cell": {"a": 7.427, "b": 7.403, "c": 10.11, "alpha": 103.79, "beta": 93.61, "gamma": 116.92}, "sites": [["N", "2i", 0.1183, 0.8514, 0.6105], ["N", "2i", 0.1214, 0.3291, 0.6023], ["N", "2i", 0.436, 0.8714, 0.6287], ["H", "2i", 0.0392, 0.4745, 0.7712], ["H", "2i", 0.1091, -0.001, 0.2488], ["H", "2i", 0.1341, 0.8651, 0.7836], ["H", "2i", 0.1486, 0.8356, 0.1392], ["H", "2i", 0.2378, 0.8397, 0.9186], ["H", "2i", 0.2785, 0.3974, 0.0719], ["H", "2i", 0.3069, 0.6365, 0.359], ["H", "2i", 0.3339, 0.2512, 0.6835], ["H", "2i", 0.3332, 0.4801, 0.7883], ["H", "2i", 0.386, 0.2628, 0.0238], ["H", "2i", 0.4451, 0.4931, 0.6383], ["H", "2i", 0.4779, 0.9777, 0.7248], ["H", "2i", 0.4546, 0.1583, 0.4109], ["Ni", "1a", 0, 0, 0], ["C", "2i", 0.0128, 0.6183, 0.3372], ["C", "2i", 0.0691, 0.2131, 0.4628], ["C", "2i", 0.2012, 0.6788, 0.4092], ["C", "2i", 0.2529, 0.8022, 0.5502], ["C", "2i", 0.3218, 0.3922, 0.6825], ["O", "2i", 0.0504, 0.8881, 0.1571], ["O", "2i", 0.1161, 0.8382, 0.8754], ["O", "2i", 0.1993, 0.1729, 0.4094], ["O", "2i", 0.2817, 0.2686, 0.0767], ["Cl", "2i", 0.3677, 0.732, 0.0742]], "relaxed_in": "r²SCAN+rVV10", "starting_structure": "a measured one from the Crystallography Open Database"}, "ground_state": {"method": "r²SCAN+rVV10", "program": "our DFT code", "energy_above_hull_meV_per_atom": 104, "magnetic_order": "ferromagnetic", "kind_of_order_is_decided_in_this_method": false}, "notes_on_the_results": {"notes": ["The remaining notes are on the crystal's structure and ground state.", "Its volume ends 6% smaller than in the measured structure from which it began. The calculation leaves out thermal and zero-point expansion.", "The magnetic order is undecided, since the lowest states are too close to rank with confidence. The spins lie 7.4 Å or more apart and hardly couple, so they would be paramagnetic at all but the lowest temperatures."]}, "run_times": {"this_property": ["Our DFT code, r²SCAN+rVV10 single point with Bader charges (53 atoms, 90 k-points, spin-polarised): 81 s on 16 vCPUs (AMD EPYC)."]}}